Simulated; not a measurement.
{"formula": "Ba6IrPt", "space_group": "R-3", "property": "Bader charges", "method": {"name": "r²SCAN, with Bader's analysis of the density", "program": "our DFT code", "known_error": "In our tests on over 100 crystals, our DFT code's and VASP's mean charges of an element differed by 0.01 e in the median, and by about 0.3 e at most, in perchlorates, where our DFT code's match a calculation with all the electrons."}, "notes": ["A Bader charge is not an oxidation state: in a salt it's usually smaller, and in an alloy it also counts how the atoms share the space.", "Our own script averages the atoms' charges, and gives any maximum of the density on a bond between two like atoms of a non-metal or metalloid to those atoms.", "Electrons between the atoms, as in an electride, count as an atom's unless the density has a maximum there.", "The values leave out spin–orbit coupling."], "values": {"mean_charges_e": {"Ba": 0.72, "Ir": -2.3, "Pt": -2.0}, "mean_basin_volumes_Å3": {"Ba": 47.9, "Ir": 51.8, "Pt": 51.1}}, "structure": {"cell": {"a": 7.807, "c": 22.193}, "sites": [["Ba", "18f", 0.0058, 0.3583, 0.7483], ["Ir", "3a", 0, 0, 0], ["Pt", "3b", 0, 0, 0.5]], "relaxed_in": "r²SCAN", "starting_structure": "a calculated one from the Alexandria database"}, "ground_state": {"method": "r²SCAN", "program": "our DFT code", "energy_above_hull_meV_per_atom": 32, "magnetic_order": "none"}, "run_times": {"this_property": ["Our DFT code, r²SCAN single point with Bader charges (8 atoms, 245 k-points): 46 s on 4 vCPUs (AMD EPYC)."]}}